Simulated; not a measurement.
{"formula": "Ba2Cu2Cd2S5", "space_group": "C2/m", "property": "dielectric response", "method": {"name": "r²SCAN perturbation theory, at 0 K", "program": "dft", "known_error": "In our tests against measurements, in r²SCAN, electronic permittivities over 5, in transition metals' compounds, were typically 16% too high (12 crystals), and static ones under 20 in those compounds were 13% off (10, mostly measured at room temperature)."}, "notes": ["In our tests on crystals that have gaps under 1.5 eV and no Pb or Bi, the electronic permittivity was up to 40% off.", "Our six compounds of Cu had electronic permittivities 15 to 38% too high.", "The indices and the reflectance, at normal incidence, hold well below the gap and above the vibrations, and the polarisability is by Clausius and Mossotti's relation. A single permittivity is a mean over directions, and the single index and the reflectance follow from the mean electronic permittivity. The principal indices are listed lowest first, and the birefringence is their spread.", "Tensors have x along a and y in the plane of a and b, and a Born tensor is that of the atom at its site's listed position, with a row for each direction of the field. An element's sites are numbered in the structure's order.", "The listed frequencies are harmonic, at Γ and transverse, with each degenerate set given once. Stability away from Γ wasn't calculated.", "The remaining notes are on the crystal's structure and ground state.", "r²SCAN puts Cu's and Ag's filled d levels too high, so such a compound's gap is typically 0.6 to 1.1 eV too narrow, and can close."], "caution": "Some of these results are doubtful; see the notes after them.", "values": {"static_permittivity": 14.6, "electronic_permittivity": 6.2, "ionic_permittivity": 8.36, "refractive_index": 2.49, "principal_refractive_indices": [2.387, 2.506, 2.571], "birefringence": 0.184, "reflectance_below_the_gap": 0.182, "electronic_polarisability_Å3_per_formula_unit": 38.5, "static_permittivity_tensor": [[13.4, 0, -3.5], [0, 12.2, 0], [-3.5, 0, 18.1]], "electronic_permittivity_tensor": [[5.81, 0, -0.23], [0, 6.61, 0], [-0.23, 0, 6.17]], "born_charges_e": [{"site": "Ba", "mean": 2.85, "tensor": [[2.99, 0, 0.12], [0, 2.67, 0], [0.22, 0, 2.9]]}, {"site": "Cu", "mean": 0.59, "tensor": [[0.18, 0, -0.19], [0, 0.95, 0], [-0.21, 0, 0.63]]}, {"site": "Cd", "mean": 2.24, "tensor": [[2.23, 0, -0.14], [0, 2.2, 0], [-0.29, 0, 2.3]]}, {"site": "S1", "mean": -2.57, "tensor": [[-2.49, 0, 0.17], [0, -2.07, 0], [0.35, 0, -3.17]]}, {"site": "S2", "mean": -2.06, "tensor": [[-1.85, 0, 0.07], [0, -2.05, 0], [-0.14, 0, -2.28]]}, {"site": "S3", "mean": -2.33, "tensor": [[-2.3, 0, 0.06], [0, -2.74, 0], [0.23, 0, -1.96]]}], "infrared_active_frequencies_cm-1": [47, 55, 75, 83, 90, 108, 154, 182, 188, 210, 229, 231, 272, 285, 300], "permittivity_that_each_adds": [1.4, 0.07, 0.15, 1.12, 0.73, 0.49, 0.67, 0.32, 1.5, 0.56, 0.31, 0.91, 0.04, 0.05, 0.04], "other_optical_frequencies_cm-1": [41, 52, 61, 67, 79, 80, 88, 101, 121, 208, 230, 242, 249, 281, 283], "highest_polar_longitudinal_frequency_cm-1": 306}, "structure": {"cell": {"a": 14.717, "b": 4.102, "c": 9.204, "beta": 113.58}, "sites": [["Ba", "4i", 0.3298, 0, 0.8038], ["Cu", "4i", 0.3759, 0, 0.4533], ["Cd", "4i", 0.0503, 0, 0.7572], ["S", "2a", 0, 0, 0], ["S", "4i", 0.1285, 0, 0.4409], ["S", "4i", 0.3369, 0, 0.1852]], "relaxed_in": "r²SCAN", "starting_structure": "a calculated one from the Open Quantum Materials Database"}, "ground_state": {"method": "r²SCAN", "program": "dft", "energy_above_hull_meV_per_atom": 9, "magnetic_order": "none"}, "notes_on_the_results": {"notes": ["The k-mesh may be coarse for the vibrations. It wasn't refined further, since a small error in their forces would change the static permittivity by under 4%.", "The least direct gap is only 1.49 eV in r²SCAN, whose gaps are usually too narrow, so the electronic permittivity and the figures that grow with it may be too large. In our tests r²SCAN's ε∞ was 7% above measurement in GaAs, but 29% in Cu₂O, whose band edge has d states.", "Of the 8.36 that the ions add to the mean permittivity, 1.50 comes from the vibration at 188 cm⁻¹ (kinetic energy 69% S and 26% Cu), 1.40 from that at 47 cm⁻¹ (61% Cd, 14% Ba, 13% S and 12% Cu) and 1.12 from that at 83 cm⁻¹ (44% Cu, 36% Ba and 11% S). The polar vibrations' mean frequency, weighted by what each adds and taken over inverse squares, is 87 cm⁻¹.", "The lowest optical vibration's kinetic energy is 33% Cu, 33% Ba, 20% Cd and 14% S, and the highest one's 96% S.", "The structure's symmetry forbids piezoelectricity."]}, "run_times": {"this_property": ["r²SCAN DFPT Γ-point phonons, permittivity and Born charges with their ground state (11 atoms, 108 k-points, further k-points of its own for the field's response): 80 s on 16 vCPUs (AMD EPYC)."]}}